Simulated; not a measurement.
{"formula": "Ag2Bi2O2SeS", "space_group": "P4mm", "property": "Seebeck coefficient against doping and temperature", "of": {"carriers": "holes"}, "method": {"name": "Boltzmann equation at a constant relaxation time, on HSE06's bands with spin–orbit coupling, as our own script fitted them to its levels and r²SCAN's", "program": "The DFT code and BoltzTraP2 26.3.1", "known_error": "In our tests on 16 doped crystals with gaps under 1 eV in r²SCAN, it missed 66 measured coefficients by 20 μV/K in the median, and nine in ten by under 70. Our checks add no k-points between the lines that a note describes, so a value can occasionally be off by several times what they show, above all where many bands cross near an edge, as in a supercell."}, "notes": ["Each mass is that of one parabolic band with as many holes and the same conductivity or Seebeck coefficient. Those are of the holes alone, and count the undoped crystal's own among them.", "The values without an axis are for grains of all orientations side by side.", "While one sign of carrier conducts, the coefficient depends on how the relaxation time changes with energy, and not on its length. The second set of values has scattering in proportion to the density of states, which in doped crystals missed measurements by more, nearly always falling short, and sometimes had the wrong sign.", "Doping only moves the Fermi level in the static crystal's bands, which is crude at 10²¹ per cm³. Phonon drag and polarons are left out, and whether the crystal can be so doped or so heated isn't calculated.", "The remaining notes are on the crystal's structure and ground state.", "The ground state's two gaps alone don't show whether spin–orbit coupling has inverted the bands.", "r²SCAN puts Cu's and Ag's filled d levels too high, so such a compound's gap is typically 0.6 to 1.1 eV too narrow, and can close.", "With spin–orbit coupling a gap in r²SCAN is usually too narrow, unless the bands are inverted, so it needn't be nearer the real one than the gap without."], "caution": "Some of these results are doubtful; see the notes after them.", "values": {"net_doping_per_cm3": [1e+18, 1e+19, 1e+20, 1e+21], "seebeck_coefficient_microvolt_per_K": {"300 K": [523, 328, 161, 81], "600 K": [665, 468, 280, 133], "900 K": [535, 537, 345, 168]}, "seebeck_coefficient_with_scattering_by_density_of_states_microvolt_per_K": {"300 K": [452, 257, 82, -12], "600 K": [558, 362, 173, 41], "900 K": [-268, 407, 247, 94]}, "seebeck_coefficient_by_axis_microvolt_per_K": {"a": {"300 K": [526, 331, 164, 86], "600 K": [672, 474, 287, 139], "900 K": [546, 544, 351, 173]}, "c": {"300 K": [513, 318, 147, 40], "600 K": [628, 430, 240, 83], "900 K": [457, 490, 298, 119]}}, "conductivity_over_relaxation_time_1e18_per_ohm_m_s": {"300 K": [0.052, 0.51, 4.7, 32], "600 K": [0.038, 0.38, 3.6, 27], "900 K": [0.035, 0.29, 2.8, 23]}, "conductivity_over_relaxation_time_by_axis_1e18_per_ohm_m_s": {"a": {"300 K": [0.063, 0.63, 5.9, 42], "600 K": [0.048, 0.48, 4.6, 36], "900 K": [0.045, 0.37, 3.7, 31]}, "c": {"300 K": [0.028, 0.28, 2.5, 12], "600 K": [0.017, 0.17, 1.6, 9.0], "900 K": [0.014, 0.11, 1.0, 6.9]}}, "undoped_seebeck_coefficient_microvolt_per_K": {"600 K": -305, "900 K": -241}, "undoped_seebeck_coefficient_with_scattering_by_density_of_states_microvolt_per_K": {"600 K": -750, "900 K": -504}, "undoped_seebeck_coefficient_by_axis_microvolt_per_K": {"a": {"600 K": -287, "900 K": -235}, "c": {"600 K": -384, "900 K": -276}}, "undoped_conductivity_over_relaxation_time_1e18_per_ohm_m_s": {"600 K": 0.0007, "900 K": 0.027}, "undoped_conductivity_over_relaxation_time_by_axis_1e18_per_ohm_m_s": {"a": {"600 K": 0.00085, "900 K": 0.035}, "c": {"600 K": 0.00038, "900 K": 0.012}}, "undoped_carriers_of_each_sign_per_cm3": {"600 K": 5300000000000000.0, "900 K": 2.4e+17}, "fermi_level_below_the_valence_band_top_eV": {"300 K": [-0.09, -0.03, 0.05, 0.18], "600 K": [-0.26, -0.14, -0.01, 0.15], "900 K": [-0.46, -0.28, -0.1, 0.11]}, "conductivity_mass_in_electron_masses": {"300 K": [0.55, 0.55, 0.6, 0.88], "600 K": [0.75, 0.75, 0.79, 1.0], "900 K": [0.99, 0.99, 1.0, 1.2]}, "seebeck_mass_in_electron_masses": {"300 K": [1.3, 1.3, 1.5, 2.8], "600 K": [1.9, 1.9, 2.0, 2.6], "900 K": [2.2, 2.2, 2.2, 2.4]}, "highest_power_factor_over_relaxation_time_1e10_W_per_m_K2_s": {"300 K": 21, "600 K": 48, "900 K": 65}, "doping_at_that_power_factor_per_cm3": {"300 K": 1e+21, "600 K": 9e+20, "900 K": 1e+21}, "seebeck_coefficient_at_that_power_factor_microvolt_per_K": {"300 K": 81, "600 K": 139, "900 K": 168}, "with_a_coefficient_of_at_least_100_microvolt_per_K": {"highest_power_factor_over_relaxation_time_1e10_W_per_m_K2_s": {"300 K": 17}, "doping_at_that_power_factor_per_cm3": {"300 K": 4e+20}, "seebeck_coefficient_at_that_power_factor_microvolt_per_K": {"300 K": 101}}, "gap_of_these_bands_eV": 0.92}, "structure": {"cell": {"a": 3.967, "c": 9.389}, "sites": [["Ag", "2c", 0.5, 0, 0], ["Bi", "1a", 0, 0, 0.356], ["Bi", "1b", 0.5, 0.5, 0.6194], ["O", "2c", 0.5, 0, 0.4865], ["Se", "1a", 0, 0, 0.7914], ["S", "1b", 0.5, 0.5, 0.1914]], "relaxed_in": "r²SCAN", "starting_structure": "a calculated one from the Open Quantum Materials Database"}, "ground_state": {"method": "r²SCAN", "program": "dft", "energy_above_hull_meV_per_atom": 6, "magnetic_order": "none"}, "notes_on_the_results": {"notes": ["The bands are r²SCAN's, corrected by a fit to HSE06's own levels at 40 k-points. Near the edges the fit misses a point that is left out of it by about 2 meV, on average.", "The bands have a gap of 0.92 eV, against a gap of 0.55 eV in r²SCAN with spin–orbit coupling.", "Within 0.3 eV of their top, the valence bands have maxima at a point near k = (0.19, 0.19, 0) (4 valleys, in one spin–orbit branch), at a point near k = (0.19, 0.19, 0) (4 valleys, in one spin–orbit branch, 0.08 eV lower), at X (2 valleys, in one spin–orbit branch, 0.20 eV lower) and at Z (one valley, 0.25 eV lower). Here k is in the reciprocal axes of the conventional cell. Valleys with a barrier of under 15 meV between them count as one. Where the coupling parts the spins, a valley that is named for a point may lie beside it. Where two bands cross, the interpolation can make the crossing look like a valley.", "The sums count the calculated bands' states within 1.2 eV of the band edges, with BoltzTraP2's limit on the Fermi function's argument (fd._FD_XMAX) set to 60. For the second set, our script finds the mean squared velocity at each energy in bins of 0.005 meV, on up to eight randomly shifted k-meshes.", "BoltzTraP2 interpolated the bands from 1,152 k-points that symmetry leaves distinct, and misses further points near the edges by about 1 meV. The crystal's lattice planes lie up to 9.4 Å apart, so each k-point near a band edge was put on a line of 16 across the zone, at right angles to those planes. As a check, the sums were repeated with lines of half as many, and with a Fourier series that is smoother from one line to the next, each time with other random shifts. That changes the given tables of Seebeck coefficients and conductivities by 1% or less, with a coefficient's size taken as at least 86 μV/K and at most 500.", "The undoped crystal's own electrons and holes change the coefficient by 10 μV/K or more up to 10¹⁸ per cm³ at 900 K, and the second set's often at heavier doping and lower temperature too. Those values hang on the gap, and on giving electrons and holes the same relaxation time.", "The undoped values hang on the gap, and the coefficient above all on the assumption that electrons and holes have the same relaxation time. At 600 K they hold only for a perfect crystal, since a real one's defects can outnumber so few carriers. At 300 K so few carriers cross the gap that they aren't given.", "The highest power factor is sought among the dopings of 10¹⁷ to 10²¹ per cm³ that give the coefficient the carriers' own sign, and leave the Fermi level within 0.5 eV of the gap. At 300 and 900 K it is still rising at one of those limits. At 300 K its coefficient is under 100 μV/K in size, so the carriers' own conduction of heat would leave a poor thermoelectric."]}, "run_times": {"this_property": ["r²SCAN+SOC single point with band energies, 4 runs (8 atoms, 128 k-points): from 10 s (bands at 40 k-points) to 18 s (bands at 143 k-points) on 16 vCPUs, summing to 62 s.", "r²SCAN+SOC single point with band energies, 3 runs (8 atoms, 128 k-points): from 30 s (bands at 3 k-points) to 40 s (bands at 11 k-points) on 4 vCPUs (Intel Xeon), summing to 1.7 min.", "Gaussian-process model of a hybrid's correction to the bands, 3 runs: 2 s each on 4 vCPUs (AMD EPYC), summing to 6 s.", "HSE06+SOC single point with band energies, 2 runs (8 atoms, 36 k-points, light settings): 65 s (bands at 12 k-points) and 2.7 min (bands at 18 k-points) on 16 vCPUs (Intel Xeon).", "r²SCAN+SOC single point with band energies, 6 runs (8 atoms, 128 k-points, bands at 138 k-points): 61 to 91 s each on 16 vCPUs (Intel Xeon), summing to 7.5 min.", "BoltzTraP2, band interpolation and Boltzmann transport, 3 runs (8 atoms, 12 bands): from 31 s to 57 s (both of those: 1,152 irreducible k-points) on 4 vCPUs (AMD EPYC), summing to 2.0 min.", "BoltzTraP2, band interpolation and search for valleys (8 atoms, 12 bands, 330 irreducible k-points): 16 s on 4 vCPUs (AMD EPYC).", "Together these used 3.6 vCPU-hours."]}}